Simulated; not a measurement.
{"formula": "DyNi12B6", "space_group": "R-3m", "property": "electric field gradients and quadrupole couplings", "method": {"name": "r²SCAN", "program": "our DFT code", "known_error": "In our tests on 74 crystals, 83 quadrupole couplings of various elements lay typically 10% from the measured ones, and within 25% four times in five, though small ones can be far off."}, "notes": ["The gradients are for atoms at rest. Vzz is the tensor's principal value of largest size. A coupling is the size of eQVzz/h, for the isotope's tabulated quadrupole moment Q (Stone, IAEA, INDC(NDS)-0833, 2021). A site's number counts its element's sites in the structure's order.", "In our tests on five metals of lanthanides with 4f in the core, each relaxed in both codes, our DFT code's and VASP's gradients at atoms other than the lanthanide and Pt differed by up to a quarter, and small ones and their asymmetries by more.", "Any hyperfine field from the 4f moments of Dy is left out.", "The remaining notes are on the crystal's structure and ground state.", "Dy is calculated as trivalent, with its 4f electrons held in the core, so their moment and levels are left out. Its PAW file is pslibrary's, regenerated with an added f projector that was set by agreement with VASP."], "caution": "Some of these results are doubtful; see the notes after them.", "structure": {"cell": {"a": 9.413, "c": 7.306}, "sites": [["Dy", "3a", 0, 0, 0], ["Ni", "18g", 0.3695, 0, 0.5], ["Ni", "18h", 0.0888, 0.9112, 0.3646], ["B", "18h", 0.1453, 0.8547, 0.6195]], "relaxed_in": "r²SCAN", "starting_structure": "a calculated one from the Materials Project"}, "values": {"sites": {"Dy": {"Vzz_1e21_V_per_m2": null}, "Ni1": {"Vzz_1e21_V_per_m2": 2.44, "asymmetry": 0.67, "isotope": "61Ni", "quadrupole_coupling_size_MHz": 9.57, "highest_NQR_line_MHz": 5.13}, "Ni2": {"Vzz_1e21_V_per_m2": -2.81, "asymmetry": 0.69, "isotope": "61Ni", "quadrupole_coupling_size_MHz": 11.0, "highest_NQR_line_MHz": 5.94}, "B": {"Vzz_1e21_V_per_m2": 0.6, "asymmetry": 0.47, "Vzz_axis": "at 81° to its shortest bond (to Ni)", "isotope": "11B", "quadrupole_coupling_size_MHz": 0.586, "highest_NQR_line_MHz": 0.304}}}, "ground_state": {"method": "r²SCAN", "program": "our DFT code", "energy_above_hull_meV_per_atom": 0, "magnetic_order_without_4f_moments": "none"}, "notes_on_the_results": {"notes": ["In 10²¹ V/m², Vzz comes out as −6.78 (asymmetry 0.00) at Dy. That isn't given as a value, since the 4f electrons are frozen as a round shell, which leaves out their own gradient.", "By Löwdin's projections, B's p orbital along the axis of Vzz holds 0.93 electrons, and the two across it 0.96 each on average. These counts move charge from anions to cations, so they compare only between sites with like neighbours, and to about 0.03 electron. In our tests an imbalance of under 0.2 electron followed the gradient poorly.", "The gradient at Ni1 and Ni2 is less sure than the known error says. In our repeats of gradients over 0.3 × 10²¹ V/m² that passed our other checks, our DFT code's and VASP's sizes differed by over a quarter at 17 of 48 sites of Ni and 12 of 44 of Ir, against 4% of all others.", "At Ni1 and Ni2, a coarser mesh of k-points may change the gradient by up to a quarter, or by 0.04 × 10²¹ V/m² where it is small."]}, "run_times": {"this_property": ["Our DFT code, r²SCAN single point with electric field gradients, 2 runs (19 atoms): 20 s (540 k-points) and 29 s (11×11×11 k-mesh) on 16 vCPUs (AMD EPYC).", "Our DFT code, r²SCAN single point (19 atoms, 540 k-points): 27 s on 16 vCPUs (AMD EPYC).", "Together these used 20 vCPU-minutes."]}}